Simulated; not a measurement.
{"formula": "Rb2PbPuBr8", "space_group": "P2/m", "property": "magnetic ground state among collinear orders", "method": {"name": "r²SCAN+rVV10", "program": "dft", "known_error": "On compounds of Ce, Yb and the actinides in our tests, it told rightly whether a magnet has a net moment or is an antiferromagnet in 29 of 41, and gave moments to 30 of 43 that have no magnetic order."}, "notes": ["The moments are spins alone, and a site's is that within a sphere whose radius is about 0.4 of its atom's shortest bond.", "A label such as Br2 counts that element's sites, in the structure's order.", "The values with spin–orbit coupling rest on a further run, with no atom moved and the spins started along c. All the others leave it out. A small change in an actinide's spin doesn't show that the coupling matters little.", "A partly filled 5f shell has several states in r²SCAN, and a calculation can end in one that is up to 0.1 eV per atom above the lowest, with another gap and another ranking of the magnetic orders.", "The moments on plutonium are the spins alone, without the orbital moment, which opposes the spin and is usually as large or larger. The real moments on plutonium, and their order, may be quite different, or they may vanish. With five 5f electrons plutonium's real moment is about 1 μB at most, and with six it is zero, so a larger spin here doesn't mean a larger real moment.", "r²SCAN puts the filled 5f levels of plutonium too high and the empty ones too low, so the real gap may be much wider than r²SCAN's, as it was by 1.5 to 2 eV in our tests of three dioxides."], "caution": "Some of these results are doubtful; see the notes after them.", "values": {"magnetic_order": "ferromagnetic", "kind_of_order_is_decided_in_this_method": false, "net_moment_μB_per_formula_unit": 4.0, "magnetisation_T": 0.099, "site_moments_μB": {"Pu": 4.04, "Br2": -0.04, "Br3": -0.04}, "with_spin_orbit": {"sizes_of_spin_moments_μB": {"Pu": 3.82}, "net_spin_moment_μB_per_formula_unit": 3.86}, "without_it_on_the_same_k_points": {"sizes_of_spin_moments_μB": {"Pu": 4.04}, "net_spin_moment_μB_per_formula_unit": 4.0}, "list_of_orders": [{"order": "spins opposed in all of the Pu–Pu pairs at 6.46 Å, none at 8.16 Å and none at 8.91 Å", "energy_meV_per_magnetic_atom": -3.8}, {"order": "spins opposed in none of the Pu–Pu pairs at 6.46 Å, all at 8.16 Å and none at 8.91 Å", "energy_meV_per_magnetic_atom": -3.8}, {"order": "spins opposed in none of the Pu–Pu pairs at 6.46 Å, all at 8.16 Å and all at 8.91 Å", "energy_meV_per_magnetic_atom": -2.9}, {"order": "spins opposed in all of the Pu–Pu pairs at 6.46 Å, all at 8.16 Å and none at 8.91 Å", "energy_meV_per_magnetic_atom": -2.2}, {"order": "parallel spins", "energy_meV_per_magnetic_atom": 0}]}, "structure": {"cell": {"a": 6.456, "b": 8.907, "c": 8.164, "beta": 88.33}, "sites": [["Rb", "2i", 0, 0.2493, 0], ["Pb", "1g", 0.5, 0, 0.5], ["Pu", "1h", 0.5, 0.5, 0.5], ["Br", "2m", 0.2755, 0, 0.1962], ["Br", "2n", 0.2939, 0.5, 0.2113], ["Br", "4o", 0.2404, 0.2744, 0.62]], "relaxed_in": "r²SCAN+rVV10", "starting_structure": "a calculated one from the Alexandria database"}, "ground_state": {"method": "r²SCAN+rVV10", "program": "dft", "energy_above_hull_meV_per_atom": 98}, "notes_on_the_results": {"notes": ["By their coarse meshes of k-points, the list's energies can be several meV off.", "The magnetic order is undecided, since the lowest states are too close to rank with confidence. One of them has opposed spins and no net moment, and the values are for another.", "This is the lowest state found from 12 collinear starts. The list's distances and energies, per Pu, are from rougher runs with fewer k-points, on the structure relaxed from parallel spins. The differences below zero are too small for those runs to tell, and the lowest had no final run. The list leaves out further states, from −2.0 up."]}}